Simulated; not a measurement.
{"formula": "MnO2", "space_group": "P4_2/mnm", "property": "infrared spectrum", "method": {"name": "r²SCAN+U (U = 1.7 eV on Mn), from the harmonic vibrations at Γ and the Born charges, with those charges from Berry phases, and with the electronic permittivity in HSE06", "program": "dft", "known_error": "In our tests of r²SCAN on 200 measured infrared and Raman lines of 41 crystals, half of the frequencies were within 1.6% and nine in ten within 7%, soft ones worst, but no intensity was compared with a measurement; none of those tests was on a magnet."}, "notes": ["In our tests HSE06's electronic permittivity was 5% below the measured one in MnO, and 7 to 25% below PBEsol+U's in four oxides.", "By symmetry, the optical modes are A1g + B1g + B2g + Eg, seen in Raman spectra alone; A2u + 3Eu, seen in infrared spectra alone; and A2g + 2B1u, seen in neither.", "The lines are at their harmonic, transverse frequencies. Stability away from Γ wasn't calculated. Intensities are areas, averaged over directions and for a mole of the formula as it's written. A relative one has the largest as 100, and is null where symmetry forbids the line. Brackets give the direction of the field that is absorbed. Only the main shares of the kinetic energy are given. A line with no motion named may still stretch bonds.", "The remaining notes are on the crystal's structure and ground state.", "In our tests on oxides, the gap in r²SCAN with a U missed measured ones by 0.5 eV on average, and was about as often too wide as too narrow.", "r²SCAN+U can choose the wrong magnetic order, or give one to a crystal that really has none."], "values": {"infrared_active_lines": 4, "strongest_line_cm-1": 614, "its_intensity_km_per_mol": 2014, "total_intensity_km_per_mol": 5023, "highest_polar_longitudinal_frequency_cm-1": 832, "lines": [{"frequency_cm-1": 124, "symmetry": "B1g", "relative_intensity": null, "raman_active": true, "kinetic_energy": "O 100%"}, {"frequency_cm-1": 239, "symmetry": "B1u", "relative_intensity": null, "raman_active": false, "kinetic_energy": "Mn 92%"}, {"frequency_cm-1": 346, "symmetry": "Eu (⊥ c)", "relative_intensity": 33, "raman_active": false, "kinetic_energy": "O 76%, Mn 24%"}, {"frequency_cm-1": 382, "symmetry": "Eu (⊥ c)", "relative_intensity": 36, "raman_active": false, "kinetic_energy": "Mn 87%"}, {"frequency_cm-1": 427, "symmetry": "A2g", "relative_intensity": null, "raman_active": false, "kinetic_energy": "O 100%"}, {"frequency_cm-1": 513, "symmetry": "A2u (∥ c)", "relative_intensity": 80, "raman_active": false, "kinetic_energy": "O 63%, Mn 37%", "motion": "stretches Mn–O"}, {"frequency_cm-1": 548, "symmetry": "Eg", "relative_intensity": null, "raman_active": true, "kinetic_energy": "O 100%"}, {"frequency_cm-1": 574, "symmetry": "B1u", "relative_intensity": null, "raman_active": false, "kinetic_energy": "O 92%", "motion": "stretches Mn–O"}, {"frequency_cm-1": 614, "symmetry": "Eu (⊥ c)", "relative_intensity": 100, "raman_active": false, "kinetic_energy": "O 74%, Mn 26%", "motion": "stretches Mn–O"}, {"frequency_cm-1": 705, "symmetry": "A1g", "relative_intensity": null, "raman_active": true, "kinetic_energy": "O 100%", "motion": "stretches Mn–O"}, {"frequency_cm-1": 800, "symmetry": "B2g", "relative_intensity": null, "raman_active": true, "kinetic_energy": "O 100%", "motion": "stretches Mn–O"}]}, "structure": {"cell": {"a": 4.387, "c": 2.88}, "sites": [["Mn", "2a", 0, 0, 0], ["O", "4f", 0.3052, 0.3052, 0]], "relaxed_in": "r²SCAN+U (U = 1.7 eV on Mn)", "starting_structure": "a measured one from the Crystallography Open Database"}, "ground_state": {"method": "r²SCAN+U", "program": "dft", "energy_above_hull_meV_per_atom": 0, "magnetic_order": "antiferromagnetic"}, "notes_on_the_results": {"notes": ["The Born charges, as means over directions and each element's atoms, are 5.42 for Mn and −2.71 for O."]}, "run_times": {"this_property": ["r²SCAN+U finite-difference Γ-point phonons with their ground state (6 atoms, 648 k-points, spin-polarised): 2.0 min on 16 vCPUs (AMD EPYC).", "r²SCAN+U single point with Berry-phase polarisation, 4 runs (6 atoms, 1,053 k-points, spin-polarised): 42 to 62 s each on 4 vCPUs (AMD EPYC), summing to 3.8 min.", "r²SCAN+U single point with Berry-phase polarisation, 2 runs (6 atoms, 1,053 k-points, spin-polarised): 30 to 48 s each on 16 vCPUs (AMD EPYC).", "HSE06 single point (6 atoms, 144 k-points, spin-polarised): 13 s on 16 vCPUs (Intel Xeon).", "HSE06 DFPT permittivity and Born charges with their ground state (6 atoms, 144 k-points, 640-point k-mesh for the field's response in a reduced basis, 36-point k-mesh for the exact exchange in that response, spin-polarised): 7.5 min on 16 vCPUs (AMD EPYC).", "Together these used 3.2 vCPU-hours."]}}